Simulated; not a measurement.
{"formula": "Zr4CoAu", "space_group": "P4/mmm", "property": "plasma frequency and Fermi velocity", "method": {"name": "r²SCAN", "program": "The DFT code and BoltzTraP2 26.3.1", "known_error": "In our tests on 28 metals, its plasma frequencies missed the measured ones by 13% in the median and were mostly too high, most of all in the magnets Fe and FeSn, at 1.7 and 2.6 times the measured."}, "notes": ["BoltzTraP2 interpolated the bands from 570 irreducible k-points. The sums over the Fermi surface are at 300 K, without spin–orbit coupling. The plasma frequency is Drude's, unscreened. All electrons are taken to have one mean free path λ, which isn't calculated. Correlations that make electrons heavier are left out.", "These are the figures of the magnetic order that is given, and can change much with that order.", "The remaining notes are on the crystal's structure and ground state.", "r²SCAN puts the magnetic metals Cr, Fe and Co too low in energy beside many of their compounds, so one that has been made can seem unstable, most of all where that element is among its competing phases.", "r²SCAN can give a metal moments that are too large, or that the real one lacks, and can choose the wrong order."], "caution": "The crystal's structure or ground state is in some doubt; see the notes after the results.", "structure": {"cell": {"a": 3.235, "c": 11.4}, "sites": [["Zr", "2g", 0, 0, 0.3311], ["Zr", "2h", 0.5, 0.5, 0.142], ["Co", "1a", 0, 0, 0], ["Au", "1d", 0.5, 0.5, 0.5]], "relaxed_in": "r²SCAN", "starting_structure": "a guess, made by putting other elements into a structure that a learned potential had relaxed, and scaling its cell"}, "values": {"plasma_frequency_eV": 3.27, "rms_fermi_velocity_1e5_m_per_s": 4.12, "resistivity_times_mean_free_path_1e-16_ohm_m2": 20.9, "lowest_plasma_frequency_eV": 1.85, "highest_plasma_frequency_eV": 3.79, "resistivity_times_mean_free_path_along_best_axis_1e-16_ohm_m2": 15.3, "resistivity_times_mean_free_path_along_worst_axis_1e-16_ohm_m2": 78.8}, "ground_state": {"method": "r²SCAN", "program": "dft", "energy_above_hull_meV_per_atom": 31, "magnetic_order": "antiferromagnetic", "kind_of_order_is_decided_in_this_method": false}, "notes_on_the_results": {"notes": ["The plasma frequency is 3.79 eV in the ab plane and 1.85 along c, with a root mean square of 3.27. On their own k-mesh, these sums have 0.48 states per eV and atom at the Fermi level.", "The resistivity times λ is 15.3 × 10⁻¹⁶ Ω m² in the ab plane and 78.8 along c, with a harmonic mean of 20.9.", "The remaining notes are on the crystal's structure and ground state.", "The magnetic order is undecided, since the lowest states are too close to rank with confidence."]}, "run_times": {"this_property": ["r²SCAN single point with band energies, 7 runs (12 atoms, 484 k-points, spin-polarised): from 14 s (bands at 49 k-points) to 88 s (bands at 320 k-points) on 16 vCPUs, summing to 5.5 min.", "BoltzTraP2, band interpolation and Boltzmann transport, 4 runs (12 atoms, 20 bands): from 5 s (49 irreducible k-points) to 7 s (570 irreducible k-points) on 4 vCPUs (Intel Xeon), summing to 24 s.", "Together these used 89 vCPU-minutes."]}}